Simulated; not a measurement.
{"material": "amorphous Ta₇₈Ti₁₇Si₅ oxide", "family": "optical oxide films and glasses", "design": {"base": "Ta", "second": "Si", "second_percent": 5, "third": "Ti", "third_percent": 17, "fourth": null, "fourth_percent": 0}, "nominal_atomic_percent": {"O": 70.5, "Si": 1.47, "Ta": 23.01, "Ti": 5.01}, "method": "One cell of this glass, which learned potentials quenched from the melt and DFT then relaxed. One cell's values scatter about the glass's. Springs kept the hot anions from pairing. So fast a quench leaves more disorder than a real glass has, and the composition may really crystallise or unmix. VASP then calculated the cells in r²SCAN+rVV10 at one k-point, without spin. A cell counts as relaxed if no force is over 0.15 eV/Å. A learned potential proposes how the ions follow a strain or a field, and directions in which it slides are pinned. That can leave one cell's modulus a fifth too high. The moduli are Voigt's averages, an upper bound. Neighbours are counted within 1.32 times the cation's usual distance to its three nearest anions, and their means are over the cations. The mean bond length averages each kind of bond's median. The formation energy is from the elements' crystals and molecules, whose runs had their own cutoff and k-meshes, with no correction. The electrons' responses are plain r²SCAN's. The spectrum is of independent electrons on a finer mesh, with the empty bands raised by HSE06's shift. Tauc's line is fitted where α is 30,000 to 200,000 per cm, and no gap is given where it ends well below the cells' lowest transitions. The index is at 633 nm, from ε∞ in a finite field, with that spectrum's dispersion.", "check_against_measurements": {"summary": "Against measurements on dense films and bulk glasses of oxides and oxynitrides, this method's mean error, and its root-mean-square error in a change, were: density 1% low and 5% (45 cases); Young's modulus 18% low and 21% (29 cases); index 1% high and 3% (34 cases); dielectric constant κ 3% low and 37% (76 cases); Tauc gap 13% low and 23% (31 cases, and 1 with no value). Over amorphous materials of all sorts, they were 1% high and 2% for 50 bond lengths, and 1% high and 13% for 53 coordination numbers. No formation energy or thermal conductivity was compared.", "properties": {"density": {"bar": "met", "least_change_taken_as_resolved": "12%"}, "Young's modulus": {"bar": "missed, with an error in a change of 21% (23% among films), against a bar of 11% and 64% for predicting no change", "least_change_taken_as_resolved": "26%"}, "refractive index": {"bar": "missed, with an error in a change of 4.1% among films, against a bar of 3.5% and 19% for predicting no change", "least_change_taken_as_resolved": "7%"}, "dielectric constant κ": {"bar": "missed, with an error in a change of 37% (45% among films), against a bar of 15% and 90% for predicting no change", "least_change_taken_as_resolved": "57%"}, "Tauc gap": {"bar": "missed, with an error in a change of 23%, against a bar of 9% and 39% for predicting no change", "least_change_taken_as_resolved": "26%"}, "mean bond length": {"bar": "missed, with an error in a change of 2.7% among films, against a bar of 2% and 22% for predicting no change", "least_change_taken_as_resolved": "4%"}, "mean coordination number": {"bar": "missed, with an error in a change of 13% (15% among films), against a bar of 10% and 69% for predicting no change", "least_change_taken_as_resolved": "17%"}}}, "atoms_in_the_cell": {"O": 69, "Si": 2, "Ta": 22, "Ti": 5}, "density_g_per_cm3": 6.664, "youngs_modulus_gpa": 79.788, "mean_coordination": 5.207, "mean_bond_length_angstrom": 1.915, "formation_energy_ev_per_atom": -3.06, "static_dielectric_constant": 16.011, "refractive_index": 2.083, "tauc_gap_ev": 4.675, "bulk_modulus_gpa": 67.067, "shear_modulus_gpa": 30.647, "electronic_dielectric_constant": 4.162, "hse06_gap_between_levels_at_gamma_ev": 4.539, "failures": [], "structure_from_the_learned_potential": {"cubic_cell_side_angstrom": 11.056, "positions_angstrom": {"O": [[10.261, 10.05, 9.051], [10.961, 0.968, 5.958], [4.921, 4.013, 9.208], [0.597, 7.078, 8.533], [4.343, 1.031, 2.506], [6.317, 2.453, 3.695], [6.116, 7.726, 5.932], [1.489, 5.214, 3.612], [0.813, 2.99, 4.76], [5.498, 0.52, 5.399], [10.69, 4.388, 1.793], [5.821, 4.933, 0.537], [9.93, 9.621, 4.258], [5.533, 8.508, 8.738], [7.572, 9.437, 10.533], [3.383, 8.206, 5.417], [9.757, 1.008, 0.429], [4.888, 9.362, 0.131], [0.134, 3.557, 7.405], [7.639, 5.516, 5.285], [1.594, 0.362, 0.007], [10.092, 5.737, 4.302], [5.747, 9.689, 3.634], [10.364, 4.577, 10.118], [7.702, 2.67, 6.241], [5.536, 3.89, 5.911], [6.726, 10.579, 7.926], [8.381, 5.538, 0.729], [3.907, 5.579, 4.951], [9.715, 7.562, 5.995], [7.965, 7.884, 3.763], [6.794, 0.832, 10.314], [7.776, 3.694, 8.877], [8.195, 8.11, 8.018], [5.824, 1.877, 7.743], [0.989, 9.383, 6.669], [1.512, 2.112, 2.007], [5.485, 7.309, 2.434], [7.106, 4.754, 2.882], [7.787, 0.503, 4.556], [3.27, 4.516, 1.684], [2.255, 10.234, 3.97], [4.003, 2.622, 0.358], [2.92, 9.472, 1.412], [10.132, 7.188, 2.098], [9.632, 7.36, 10.449], [2.946, 3.549, 6.471], [3.769, 6.726, 0.026], [0.958, 6.603, 0.134], [8.886, 0.081, 6.689], [2.541, 4.921, 9.831], [10.4, 1.042, 3.118], [1.091, 1.205, 8.083], [2.573, 0.869, 5.99], [6.463, 5.742, 7.715], [4.227, 0.09, 9.553], [3.693, 3.149, 3.992], [0.785, 7.938, 4.043], [2.369, 8.788, 9.793], [3.391, 6.897, 8.051], [7.178, 0.421, 1.98], [9.169, 3.274, 4.076], [3.906, 9.804, 7.195], [0.323, 9.95, 1.83], [2.881, 7.517, 2.737], [7.628, 3.046, 0.93], [1.366, 6.429, 6.038], [9.186, 5.482, 7.609], [9.569, 1.896, 8.726]], "Si": [[7.211, 4.589, 1.28], [4.023, 3.992, 5.328]], "Ta": [[2.414, 6.608, 4.413], [10.422, 0.512, 7.896], [6.168, 3.716, 7.917], [7.837, 6.569, 6.817], [3.023, 10.236, 10.677], [3.287, 2.673, 2.176], [2.13, 6.757, 9.682], [10.87, 4.189, 3.651], [10.26, 5.909, 0.622], [8.949, 8.754, 9.542], [6.93, 0.849, 6.552], [9.639, 0.299, 4.675], [1.411, 2.406, 6.461], [2.551, 10.07, 5.883], [5.928, 0.59, 3.435], [4.6, 8.032, 7.221], [7.403, 3.75, 4.53], [9.694, 3.908, 8.566], [4.083, 4.487, 10.954], [5.954, 10.283, 9.64], [0.243, 0.713, 1.397], [9.835, 7.618, 3.911]], "Ti": [[7.871, 1.319, 0.595], [0.322, 7.594, 6.831], [4.231, 7.936, 1.305], [6.191, 8.03, 3.972], [1.658, 9.081, 2.775]]}}, "structure_relaxed_by_dft": {"cubic_cell_side_angstrom": 11.027, "positions_angstrom": {"O": [[10.264, 10.013, 9.027], [10.965, 0.956, 5.97], [4.877, 4.004, 9.158], [0.563, 7.077, 8.511], [4.311, 1.004, 2.473], [6.314, 2.397, 3.684], [6.143, 7.719, 5.902], [1.516, 5.18, 3.626], [0.84, 2.97, 4.774], [5.435, 0.455, 5.368], [10.684, 4.371, 1.784], [5.794, 4.927, 0.502], [9.942, 9.605, 4.269], [5.546, 8.457, 8.726], [7.559, 9.438, 10.511], [3.422, 8.197, 5.39], [9.706, 0.998, 0.416], [4.871, 9.357, 0.118], [0.125, 3.53, 7.384], [7.647, 5.517, 5.244], [1.585, 0.404, 0.028], [10.094, 5.722, 4.267], [5.661, 9.612, 3.575], [10.349, 4.576, 10.086], [7.689, 2.652, 6.235], [5.552, 3.883, 5.869], [6.705, 10.525, 7.885], [8.357, 5.503, 0.753], [3.941, 5.591, 4.932], [9.684, 7.537, 5.964], [7.938, 7.905, 3.724], [6.758, 0.854, 10.259], [7.737, 3.679, 8.869], [8.189, 8.099, 7.987], [5.77, 1.861, 7.692], [1.026, 9.371, 6.645], [1.469, 2.139, 2.058], [5.474, 7.237, 2.394], [7.012, 4.732, 2.885], [7.741, 0.431, 4.551], [3.269, 4.514, 1.69], [2.263, 10.223, 3.963], [3.965, 2.604, 0.35], [2.921, 9.462, 1.403], [10.099, 7.184, 2.081], [9.591, 7.33, 10.432], [2.974, 3.583, 6.483], [3.753, 6.722, 0.0], [0.959, 6.615, 0.148], [8.865, 0.128, 6.687], [2.502, 4.906, 9.798], [10.341, 1.063, 3.119], [1.121, 1.22, 8.099], [2.615, 0.889, 5.994], [6.433, 5.738, 7.672], [4.217, 0.102, 9.503], [3.7, 3.135, 3.993], [0.796, 7.908, 4.021], [2.328, 8.794, 9.759], [3.368, 6.879, 8.035], [7.155, 0.36, 1.963], [9.144, 3.27, 4.093], [3.908, 9.747, 7.223], [0.307, 9.94, 1.839], [2.877, 7.51, 2.718], [7.573, 3.015, 0.965], [1.386, 6.434, 6.035], [9.148, 5.458, 7.576], [9.549, 1.889, 8.76]], "Si": [[7.163, 4.57, 1.28], [4.026, 4.003, 5.309]], "Ta": [[2.419, 6.598, 4.397], [10.417, 0.524, 7.9], [6.143, 3.706, 7.888], [7.827, 6.576, 6.785], [3.005, 10.239, 10.644], [3.265, 2.661, 2.179], [2.113, 6.757, 9.653], [10.855, 4.151, 3.641], [10.235, 5.888, 0.615], [8.937, 8.736, 9.524], [6.888, 0.828, 6.522], [9.613, 0.31, 4.692], [1.455, 2.402, 6.474], [2.6, 10.055, 5.875], [5.895, 0.553, 3.413], [4.618, 7.979, 7.203], [7.363, 3.745, 4.527], [9.663, 3.889, 8.543], [4.045, 4.473, 10.918], [5.934, 10.251, 9.615], [0.218, 0.736, 1.406], [9.817, 7.612, 3.891]], "Ti": [[7.825, 1.299, 0.591], [0.327, 7.599, 6.81], [4.223, 7.913, 1.298], [6.167, 7.975, 3.936], [1.659, 9.08, 2.765]]}}, "run_times": ["melt and quench on the learned potential PET-MAD-S 1.6 (with VASP's single points, to correct its pressure), 6 runs (98 to 102 atoms): 4,480 to 5,331 s each on 4 vCPUs (AMD EPYC, Intel Xeon).", "r²SCAN+rVV10 relaxation in VASP, 6 runs (98 to 102 atoms): 539 to 2,917 s each on 16 vCPUs (AMD EPYC, Intel Xeon).", "r²SCAN response to a field in VASP, 4 runs (98 to 102 atoms): 1,662 to 3,393 s each on 16 vCPUs (AMD EPYC, Intel Xeon).", "r²SCAN+rVV10 force constants in VASP, 4 runs (98 to 102 atoms): 557 to 1,284 s each on 16 vCPUs (AMD EPYC, Intel Xeon).", "r²SCAN+rVV10 elastic constants in VASP, 6 runs (98 to 102 atoms): 967 to 2,446 s each on 16 vCPUs (AMD EPYC, Intel Xeon).", "HSE06 levels in VASP, 4 runs (98 to 102 atoms): 180 to 473 s each on 16 vCPUs (AMD EPYC, Intel Xeon).", "r²SCAN optical spectrum in VASP, 4 runs (98 to 102 atoms): 637 to 1,146 s each on 16 vCPUs (AMD EPYC, Intel Xeon)."]}